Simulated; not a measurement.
{"formula": "La2Pd5Ga4", "space_group": "Fmmm", "property": "Bader charges", "method": {"name": "r²SCAN, with Bader's analysis of the density", "program": "our DFT code", "known_error": "In our tests on over 100 crystals, our DFT code's and VASP's mean charges of an element differed by 0.01 e in the median, and by about 0.3 e at most, in perchlorates, where our DFT code's match a calculation with all the electrons."}, "notes": ["Sites are numbered by element in the order of the structure's list, and are given only where an element's atoms differ by 0.05 e or more.", "A Bader charge is not an oxidation state: in a salt it's usually smaller, and in an alloy it also counts how the atoms share the space.", "Our own script averages the atoms' charges, and gives any maximum of the density on a bond between two like atoms of a non-metal or metalloid to those atoms.", "Electrons between the atoms, as in an electride, count as an atom's unless the density has a maximum there."], "structure": {"cell": {"a": 5.704, "b": 9.757, "c": 15.333}, "sites": [["La", "8i", 0, 0, 0.3644], ["Pd", "4a", 0, 0, 0], ["Pd", "8e", 0.25, 0.25, 0], ["Pd", "8f", 0.25, 0.25, 0.25], ["Ga", "16m", 0, 0.1572, 0.1283]], "relaxed_in": "r²SCAN", "starting_structure": "a calculated one from the Alexandria database"}, "values": {"mean_charges_e": {"La": 1.6, "Pd": -0.78, "Ga": 0.18}, "charges_of_unlike_sites_e": {"Pd1": -0.75, "Pd2": -0.67, "Pd3": -0.9}, "mean_basin_volumes_Å3": {"La": 22.9, "Pd": 20.8, "Ga": 15.9}}, "ground_state": {"method": "r²SCAN", "program": "our DFT code", "energy_above_hull_meV_per_atom": 51, "magnetic_order": "none"}, "run_times": {"this_property": ["Our DFT code, r²SCAN single point with Bader charges (11 atoms, 448 k-points): 56 s on 4 vCPUs (AMD EPYC)."]}}